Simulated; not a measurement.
{"formula": "SnGeSb2", "space_group": "R-3m", "property": "band gap", "method": {"name": "HSE06, without phonons or spin–orbit coupling, but for the values that name the coupling", "program": "dft", "known_error": "In our tests HSE06 closed several narrow gaps, of up to 0.3 eV, and an optical one of 0.75 eV. A zero can also be false where the real crystal has a lower symmetry."}, "values": {"band_gap_eV": 0.0, "band_gap_with_spin_orbit_eV": 0.0}, "structure": {"cell": {"a": 4.185, "c": 20.606}, "sites": [["Sn", "3a", 0, 0, 0], ["Ge", "3b", 0, 0, 0.5], ["Sb", "6c", 0, 0, 0.2444]], "relaxed_in": "r²SCAN+rVV10", "starting_structure": "a calculated one from the Alexandria database"}, "ground_state": {"method": "r²SCAN+rVV10", "program": "dft", "energy_above_hull_meV_per_atom": 107, "band_gap_eV": 0.0, "band_gap_with_spin_orbit_eV": 0.0, "magnetic_order": "none"}, "notes_on_the_results": {"notes": ["When HSE06 is made self-consistent with spin–orbit coupling, there is still no gap."]}, "run_times": {"this_property": ["HSE06 single point with band energies (4 atoms, 196 k-points, bands at 9 k-points): 22 s on 16 vCPUs (Intel Xeon).", "r²SCAN+SOC single point with band energies (4 atoms, 256 k-points, with a search for the band edges over many further k-points): 8 s on 16 vCPUs (Intel Xeon).", "HSE06+SOC single point with band energies (4 atoms, 196 k-points, bands at 4 k-points): 4.8 min on 16 vCPUs (Intel Xeon).", "r²SCAN single point, 2 runs (4 atoms): 4 s (108 k-points) and 14 s (2,048 k-points) on 4 vCPUs (Intel Xeon).", "r²SCAN single point with band energies (4 atoms, 500 k-points, bands at 213 k-points): 11 s on 4 vCPUs (Intel Xeon).", "Together these used 86 vCPU-minutes."]}}